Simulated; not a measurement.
{"formula": "Ho3Pt", "space_group": "Pnma", "property": "relaxed structure and formation energy", "method": {"name": "r²SCAN", "program": "our DFT code", "known_error": "On compounds of trivalent lanthanides with 4f in the core in our tests, it missed measured volumes by 1.5% and five formation enthalpies by 0.1 eV per atom on average. Its competing phases and elements may have used one too. Put on one zero, their energies agreed within 0.13 meV per atom in nine of ten, but about one magnetic run in fifty ended in another state."}, "notes": ["A learned potential took the relaxation's first steps, and DFT finished it. No distortion of lower symmetry was looked for, except any that an order of spins or orbitals brings, so the crystal may be unstable against one.", "The values with spin–orbit coupling rest on a further run, with no atom moved and the spins started along c. All the others leave it out. The coupling's change in the states at the Fermi level is from a coarse mesh of k-points, which in our tests left it up to 0.06 per eV per atom off.", "The hull is built from a list of measured and predicted phases of these elements, in the same method. Most of those were relaxed by a learned potential and then loosely by DFT, which in a few left the potential's cell as it was.", "The states at the Fermi level are averaged over about 0.1 eV.", "A label such as Ho1 counts that element's sites, in the structure's order.", "Our list of phases has no other structure of this formula, so none was compared.", "Ho is calculated as trivalent, with its 4f electrons held in the core, so their moment and levels are left out. Its PAW file is pslibrary's, regenerated with an added f projector that was set by agreement with VASP.", "Its values with spin–orbit coupling are our DFT code's without it, plus the changes that VASP finds in r²SCAN, since our DFT code can't add it with our PAW files that hold 4f electrons in the core."], "caution": "Some of these results are doubtful; see the notes after them.", "structure": {"cell": {"a": 6.99, "b": 9.566, "c": 6.412}, "sites": [["Ho", "4c", 0.0271, 0.25, 0.1336], ["Ho", "8d", 0.1754, 0.0622, 0.6802], ["Pt", "4c", 0.3846, 0.25, 0.9482]], "relaxed_in": "r²SCAN", "before_relaxation": {"source": "a calculated one from the Materials Project", "space_group": "Pnma", "cell": {"a": 6.99, "b": 9.572, "c": 6.431}, "sites": [["Ho", "4c", 0.0283, 0.25, 0.1341], ["Ho", "8d", 0.1761, 0.0624, 0.6811], ["Pt", "4c", 0.3857, 0.25, 0.9499]]}}, "values": {"formation_energy_eV_per_atom": -0.791, "energy_above_hull_meV_per_atom": 3, "band_gap_eV": 0.0, "states_at_fermi_level_per_eV_per_atom": 0.9, "unenhanced_sommerfeld_coefficient_mJ_per_K2_per_mol_of_atoms": 2.13, "density_g_per_cm3": 10.69, "volume_Å3_per_atom": 26.8, "magnetic_order_without_4f_moments": "ferromagnetic", "kind_of_order_is_decided_in_this_method": false, "net_moment_without_4f_moments_μB_per_formula_unit": 0.45, "formation_energy_with_spin_orbit_eV_per_atom": -0.784, "band_gap_with_spin_orbit_eV": 0.0, "states_at_fermi_level_with_spin_orbit_per_eV_per_atom": 0.93, "dimensions_of_bonding": 3, "is_polar": false, "nearest_neighbours_Å": {"Ho–Pt": 2.77}, "neighbours": {"Ho1": "2 Pt at 2.77 and 2.86 Å (136° apart) and 8 Ho (2 at 3.51, 2 at 3.57 and 4 at 3.65 Å)", "Ho2": "3 Pt (1 at 2.84, 1 at 2.88 and 1 at 3.36 Å, the nearest two 98° apart) and 10 Ho at 3.51 to 3.65 Å", "Pt": "8 Ho (6 at 2.77 to 2.88 and 2 at 3.36 Å)"}, "lowest_mixture_of_other_formulas": [{"formula": "Ho2Pt", "space_group": "Pnma", "share_of_atoms": 0.75, "formation_energy_eV_per_atom": -1.059, "structure_is_from": "the Materials Project"}, {"formula": "Ho", "share_of_atoms": 0.25}], "energy_above_that_mixture_meV_per_atom": 3}, "notes_on_the_results": {"notes": ["Its only moments lie outside the 4f shells of Ho. The real crystal's order would be set by the 4f moments, which are left out.", "The formation energy is relative to hcp Ho (with weak ferromagnetic 5d moments in r²SCAN; another order or stacking of that metal may lie slightly lower) and fcc Pt.", "The relaxed crystal is itself among the listed phases, one from the Materials Project, and the Materials Project or the COD lists a sample in its space group.", "Formation energies here have false steps from one lanthanide to the next. The energy above the hull mostly cancels these steps. These calculations overstate the lanthanides' contraction. In our r²SCAN tests against measured cells, insulators' volumes were typically 2% too large with Pr or Nd and 1 to 2% too small with Dy to Tm, against 0.5% too large with Y, La or Lu.", "The magnetic order is undecided, since the lowest states are too close to rank with confidence. DFT often gives a metal weak moments, outside its 4f shells, that the real one lacks, so this one's may not be real.", "Its lanthanide's own metal may have a lower magnetic order or stacking than we have counted, which could raise the energy above the hull slightly."]}, "run_times": {"relaxation_and_ground_state": ["Our DFT code, r²SCAN single point, 2 runs (16 atoms): 26 s (96 k-points, light settings) and 46 s (24 k-points, spin-polarised) on 4 vCPUs (AMD EPYC).", "Our DFT code, r²SCAN single point, 12 runs (16 atoms): from 20 s (216 k-points) to 1.9 min (96 k-points, spin-polarised, light settings) on 16 vCPUs (AMD EPYC), summing to 11 min.", "Our DFT code, r²SCAN relaxation, 2 runs (16 atoms, 96 k-points): 23 s (5 steps) and 74 s (spin-polarised, 6 steps) on 16 vCPUs (AMD EPYC).", "Our DFT code, r²SCAN single point with band energies (16 atoms, 240 k-points, bands at 116 k-points, spin-polarised): 1.8 min on 16 vCPUs (AMD EPYC)."]}}